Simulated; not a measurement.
{"formula": "Sr3Ga2", "space_group": "P4/mbm", "property": "electric field gradients and quadrupole couplings", "method": {"name": "r²SCAN", "program": "dft", "known_error": "These runs use the DFT code's usual PAW data, as the ground state did."}, "notes": ["The gradients are for atoms at rest. Vzz is the tensor's principal value of largest size. A coupling is the size of eQVzz/h, for the isotope's tabulated quadrupole moment Q (Stone, IAEA, INDC(NDS)-0833, 2021). A site's number counts its element's sites in the structure's order.", "The gradients are those of the magnetic state, whose order, uneven filling of the orbitals or slight distortion can give a site a gradient or an asymmetry that the structure's symmetry forbids. Where it makes a site's atoms differ, the largest is given. An NQR line leaves out the hyperfine field of that order, which would split it."], "caution": "Some of these results are doubtful; see the notes after them.", "structure": {"cell": {"a": 8.369, "c": 4.944}, "sites": [["Sr", "2a", 0, 0, 0], ["Sr", "4h", 0.171, 0.671, 0.5], ["Ga", "4g", 0.3952, 0.8952, 0]], "relaxed_in": "r²SCAN", "starting_structure": "a calculated one from the Alexandria database"}, "values": {"sites": {"Sr1": {"Vzz_1e21_V_per_m2": 3.69, "asymmetry": 0.0, "isotope": "87Sr", "quadrupole_coupling_size_MHz": 27.2, "highest_NQR_line_MHz": 4.54}, "Sr2": {"Vzz_1e21_V_per_m2": 5.87, "asymmetry": 0.05, "isotope": "87Sr", "quadrupole_coupling_size_MHz": 43.3, "highest_NQR_line_MHz": 7.21}, "Ga": {"Vzz_1e21_V_per_m2": -6.93, "asymmetry": 0.42, "Vzz_axis": "at right angles to c (towards a neighbouring Ga)", "isotope": "69Ga", "quadrupole_coupling_size_MHz": 28.7, "highest_NQR_line_MHz": 14.7}}}, "ground_state": {"method": "r²SCAN", "program": "dft", "energy_above_hull_meV_per_atom": 57, "magnetic_order": "ferromagnetic", "kind_of_order_is_decided_in_this_method": false}, "notes_on_the_results": {"notes": ["At Sr1 and Sr2, a coarser mesh of k-points may change the gradient by up to a quarter, or by 0.04 × 10²¹ V/m² where it is small.", "The remaining notes are on the crystal's structure and ground state.", "Another structure of this formula, one built by analogy with a form of Eu₃Ga₂, in space group C2/c, lies 30 meV per atom below the crystal.", "The magnetic order is undecided, since no order with opposed spins was tried. DFT often gives a metal weak moments that the real one lacks, so this one's may not be real."]}, "run_times": {"this_property": ["r²SCAN single point with electric field gradients, 3 runs (10 atoms, 1,152 k-points, spin-polarised): 66 to 86 s each on 16 vCPUs (Intel Xeon), summing to 3.7 min.", "r²SCAN single point with electric field gradients on a coarser k-mesh as a check, 3 runs (10 atoms, 576 k-points, spin-polarised): 89 s to 2.4 min each on 4 vCPUs (Intel Xeon), summing to 5.4 min.", "Together these used 81 vCPU-minutes."]}}